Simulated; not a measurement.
{"formula": "La4IrGe3", "space_group": "Pmm2", "property": "relaxed structure and formation energy", "method": {"name": "r²SCAN", "program": "dft", "known_error": "On alloys and other crystals with few anions or none in our tests, it missed measured formation enthalpies by 0.05 eV per atom and volumes by 1.5% on average. Its competing phases and elements may have used any of our builds. Put on one zero, their energies agreed within 0.13 meV per atom in nine of ten, but about one magnetic run in fifty ended in another state."}, "notes": ["A learned potential took the relaxation's first steps, and DFT finished it. No distortion of lower symmetry was looked for, except any that an order of spins or orbitals brings, so the crystal may be unstable against one.", "The values with spin–orbit coupling rest on a further run, with no atom moved and the spins started along c. All the others leave it out.", "The hull is built from a list of measured and predicted phases of these elements, in the same method. Most of those were relaxed by a learned potential and then loosely by DFT, which in a few left the potential's cell as it was.", "In our tests the cohesive energies of 22 transition metals missed by 0.4 eV per atom on average, and a compound carries its elements' errors in proportion.", "The states at the Fermi level are averaged over about 0.1 eV.", "A label such as La1 counts that element's sites, in the structure's order.", "The formation energy is relative to double hcp La, fcc Ir and diamond Ge.", "Our list of phases has no other structure of this formula, so none was compared."], "caution": "Some of these results are doubtful; see the notes after them.", "values": {"formation_energy_eV_per_atom": -0.872, "energy_above_hull_meV_per_atom": 86, "cohesive_energy_eV_per_atom": 5.18, "band_gap_eV": 0.0, "states_at_fermi_level_per_eV_per_atom": 0.76, "unenhanced_sommerfeld_coefficient_mJ_per_K2_per_mol_of_atoms": 1.79, "density_g_per_cm3": 7.62, "volume_Å3_per_atom": 26.32, "magnetic_order": "ferromagnetic", "kind_of_order_is_decided_in_this_method": false, "net_moment_μB_per_formula_unit": 0.84, "formation_energy_with_spin_orbit_eV_per_atom": -0.87, "band_gap_with_spin_orbit_eV": 0.0, "states_at_fermi_level_with_spin_orbit_per_eV_per_atom": 0.77, "dimensions_of_bonding": 3, "is_polar": true, "nearest_neighbours_Å": {"Ir–Ge": 2.63, "Ge–Ge": 2.69, "La–Ir": 3.04, "La–Ge": 3.15}, "neighbours": {"La1": "1 Ir at 3.04 Å, 6 Ge (4 at 3.19 and 2 at 3.39 Å) and 6 La (4 at 3.89 and 2 at 3.92 Å)", "La2": "5 Ge (4 at 3.16 and 1 at 3.27 Å), 2 Ir at 3.23 Å and 6 La (2 at 3.65 and 4 at 3.96 Å)", "La3": "7 Ge (4 at 3.16, 1 at 3.27 and 2 at 3.30 Å) and 6 La (2 at 3.92 and 4 at 3.96 Å)", "La4": "4 Ir at 3.14 Å, 3 Ge (2 at 3.15 and 1 at 3.26 Å) and 6 La (2 at 3.65 and 4 at 3.89 Å)", "Ir": "2 Ge at 2.63 Å (107° apart) and 7 La (1 at 3.04, 4 at 3.14 and 2 at 3.23 Å)", "Ge1 and Ge3": "2 Ge at 2.69 Å (103° apart) and 7 La at 3.16 to 3.39 Å", "Ge2": "2 Ir at 2.63 Å (107° apart) and 7 La (2 at 3.15, 4 at 3.16 and 1 at 3.27 Å)"}, "lowest_mixture_of_other_formulas": [{"formula": "La4Ge3", "space_group": "I-43d", "share_of_atoms": 0.656, "formation_energy_eV_per_atom": -0.974, "structure_is_by_analogy": true}, {"formula": "La4Ir4Ge3", "space_group": "C2/c", "share_of_atoms": 0.344, "formation_energy_eV_per_atom": -0.927, "structure_is_by_analogy": true}], "energy_above_that_mixture_meV_per_atom": 86}, "structure": {"cell": {"a": 4.217, "b": 4.466, "c": 11.179}, "sites": [["La", "1a", 0, 0, 0], ["La", "1b", 0, 0.5, 0.4803], ["La", "1c", 0.5, 0, 0.7045], ["La", "1d", 0.5, 0.5, 0.2138], ["Ir", "1a", 0, 0, 0.2718], ["Ge", "1b", 0, 0.5, 0.7724], ["Ge", "1c", 0.5, 0, 0.4124], ["Ge", "1d", 0.5, 0.5, 0.922]], "relaxed_in": "r²SCAN", "before_relaxation": {"source": "a calculated one from the Alexandria database", "space_group": "Pmm2", "cell": {"a": 4.265, "b": 4.47, "c": 11.079}, "sites": [["La", "1a", 0, 0, 0], ["La", "1b", 0, 0.5, 0.476], ["La", "1c", 0.5, 0, 0.704], ["La", "1d", 0.5, 0.5, 0.2115], ["Ir", "1a", 0, 0, 0.2724], ["Ge", "1b", 0, 0.5, 0.7693], ["Ge", "1c", 0.5, 0, 0.4138], ["Ge", "1d", 0.5, 0.5, 0.9223]]}}, "notes_on_the_results": {"notes": ["The magnetic order is undecided, since a rougher run with opposed spins, which are slight within the atomic spheres, ended near or below parallel spins and wasn't followed up. DFT often gives a metal weak moments that the real one lacks, so this one's may not be real."]}, "run_times": {"relaxation_and_ground_state": ["The learned potential PET-MAD, first guess at the structure, which DFT may not use (8 atoms): 11 s on 4 vCPUs (AMD EPYC).", "r²SCAN single point, 8 runs (8 atoms): from 20 s (168 k-points, light settings) to 44 s (168 k-points, spin-polarised, light settings) on 4 vCPUs (AMD EPYC), summing to 4.3 min.", "r²SCAN single point, 5 runs (spin-polarised): from 28 s (16 atoms, 84 k-points, light settings) to 2.0 min (16 atoms, 96 k-points, light settings) on 16 vCPUs (AMD EPYC), summing to 4.7 min.", "r²SCAN relaxation, 2 runs (8 atoms, 196 k-points, 7 steps): 18 s and 60 s (spin-polarised) on 16 vCPUs (AMD EPYC).", "r²SCAN single point with band energies (8 atoms, 432 k-points, bands at 207 k-points, spin-polarised): 46 s on 16 vCPUs (AMD EPYC).", "r²SCAN single point with density of states (8 atoms, 96 k-points, 768-point k-mesh for the density of states, spin-polarised): 26 s on 16 vCPUs (AMD EPYC).", "r²SCAN+SOC single point with density of states (8 atoms, 96 k-points, 768-point k-mesh for the density of states): 74 s on 16 vCPUs (AMD EPYC).", "Together these used 2.5 vCPU-hours."]}}